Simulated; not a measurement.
{"formula": "Ba3NiRuSbO9", "space_group": "P-3m1", "property": "Bader charges", "method": {"name": "r²SCAN+U (U = 2.4 eV on Ni), with Bader's analysis of the density", "program": "our DFT code", "known_error": "In our tests on over 100 crystals, our DFT code's and VASP's mean charges of an element differed by 0.01 e in the median, and by about 0.3 e at most, in perchlorates, where our DFT code's match a calculation with all the electrons."}, "notes": ["Sites are numbered by element in the order of the structure's list, and are given only where an element's atoms differ by 0.05 e or more.", "A Bader charge is not an oxidation state: in a salt it's usually smaller, and in an alloy it also counts how the atoms share the space.", "Our own script averages the atoms' charges, and gives any maximum of the density on a bond between two like atoms of a non-metal or metalloid to those atoms.", "The values leave out spin–orbit coupling.", "The remaining notes are on the crystal's structure and ground state.", "The magnetic orders were compared without spin–orbit coupling, which is strong on Ru, and can change which is lowest.", "r²SCAN+U can choose the wrong magnetic order, or give one to a crystal that really has none."], "caution": "The crystal's structure or ground state is in some doubt; see the notes after the results.", "structure": {"cell": {"a": 5.808, "c": 14.293}, "sites": [["Ba", "2c", 0, 0, 0.2498], ["Ba", "2d", "1/3", "2/3", 0.0865], ["Ba", "2d", "1/3", "2/3", 0.4081], ["Ni", "1a", 0, 0, 0], ["Ni", "1b", 0, 0, 0.5], ["Ru", "2d", "1/3", "2/3", 0.6485], ["Sb", "2d", "1/3", "2/3", 0.8445], ["O", "6i", 0.1711, 0.8289, 0.5812], ["O", "6i", 0.1686, 0.8314, 0.9146], ["O", "6i", 0.4827, 0.5173, 0.7464]], "relaxed_in": "r²SCAN+U (U = 2.4 eV on Ni)", "starting_structure": "a calculated one from the Materials Project"}, "values": {"mean_charges_e": {"Ba": 1.61, "Ni": 1.41, "Ru": 2.0, "Sb": 2.97, "O": -1.25}, "charges_of_unlike_sites_e": {"O1": -1.13, "O2": -1.36, "O3": -1.25}, "mean_basin_volumes_Å3": {"Ba": 22.1, "Ni": 8.7, "Ru": 9.8, "Sb": 8.8, "O": 12.8}}, "ground_state": {"method": "r²SCAN+U", "program": "our DFT code", "energy_above_hull_meV_per_atom": 0, "magnetic_order": "antiferromagnetic"}, "notes_on_the_results": {"notes": ["The remaining notes are on the crystal's structure and ground state.", "In its magnetic order, a distortion shifts atoms by up to 0.09 Å, which is averaged out in the structure that is given.", "The crystal has moments on Ru, which has no U, and in our tests on such compounds the gap in r²SCAN+U was typically a third of HSE06's."]}, "run_times": {"this_property": ["Our DFT code, r²SCAN+U single point with Bader charges (60 atoms, 72 k-points, spin-polarised): 6.2 min on 16 vCPUs (AMD EPYC)."]}}